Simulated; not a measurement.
{"formula": "Cu2CdGeSeS3", "space_group": "Cm", "property": "point defect", "of": {"defect": "In on Cd's site"}, "method": {"name": "DD-RSH-CAM supercell at one k-point, with the atoms held where r²SCAN left them after a search in PBEsol, and corrected for its size", "program": "VASP 6.6.1, with our DFT code for the band gap and the permittivities, and pydefect 0.10.1 for the correction", "known_error": "Seventeen donors' levels were 0.19 eV from measured ones on average, but the six deeper than 0.1 eV were 0.4 off and the worst 1.7."}, "notes": ["Charges from +1 to −1 were calculated, in a supercell of 48 atoms whose images lie 10.3 Å apart. There, at one mean-value k-point, away from Γ, VASP relaxed eleven defect structures with PBEsol, and then, with r²SCAN, the best at each charge that the defect held. A relaxation stops, often at its first step in the second functional, once it is predicted to gain under 4 meV more in the first or 8 meV in the second, and that gain is counted. One that runs out of steps may have up to 50 meV left. The size correction (after Kumagai and Oba) uses a static permittivity of 11.4 to 11.7 by axis.", "Only the nearest neighbours are listed, so longer bonds may be left out.", "A shallow level's depth isn't the hybrid's own, since the model takes its mass and permittivity from the study in r²SCAN.", "The remaining notes are on the crystal's structure and ground state.", "r²SCAN puts Cu's and Ag's filled d levels too high, so such a compound's gap is typically 0.6 to 1.1 eV too narrow, and can close."], "values": {"host_band_gap_eV": 1.87, "stable_charges": [1, 0], "transition_levels": [{"charges": "+1/0", "above_valence_band_eV": 1.85, "below_conduction_band_eV": 0.01, "kind": "shallow donor"}]}, "structure": {"cell": {"a": 7.872, "b": 7.862, "c": 6.581, "beta": 126.17}, "sites": [["Cu", "4b", 0, 0.2353, 0], ["Cd", "2a", 0.4909, 0, 0.4775], ["Ge", "2a", 0.9838, 0, 0.4829], ["Se", "2a", 0.3571, 0, 0.762], ["S", "2a", 0.8914, 0, 0.7488], ["S", "4b", 0.3561, 0.2743, 0.2184]], "relaxed_in": "r²SCAN", "starting_structure": "a calculated one from the Open Quantum Materials Database"}, "ground_state": {"method": "r²SCAN", "program": "our DFT code", "energy_above_hull_meV_per_atom": 14, "magnetic_order": "none"}, "notes_on_the_results": {"notes": ["VASP then ran DD-RSH-CAM on three of the defect's structures and on the perfect cell, with the atoms held. Those are the states that were stable in r²SCAN or might become so, and the hybrid hasn't tested any other charge. The valence-band top is the perfect cell's highest level, moved by r²SCAN's step from its k-point to the true top, and the gap of 1.9 eV is DD-RSH-CAM's by our DFT code. DD-RSH-CAM's share of exact exchange falls from 100% at short range to 11% at long range, which is the inverse of the crystal's electronic permittivity, and is half way between at 0.4 Å. In our tests DD-RSH-CAM gives Cu₂O its measured gap, but makes those of CuCl, CuBr and CuI 0.5 to 0.8 eV too wide.", "As the Fermi level rises through the gap, the defect's charge goes from +1 to 0. (+1/0) is shallow: no deeper state of its electron was found, and a hydrogen-like model with a calculated band mass of 0.14 free-electron masses binds it by roughly 0.015 eV. No negative state was found to be stable in the gap (though the crossing (+1/−1) lies only 0.10 eV inside the conduction band).", "Counting from the valence-band top, the study from r²SCAN's energies, in HSE06's gap of 1.4 eV, has (+1/0) shallow, about 0.015 eV from the conduction-band bottom by a hydrogen-like model.", "At a charge of +1, it has 3 S at 2.52 Å and 1 Se at 2.61 Å, where Cd had 3 S at 2.55 Å and 1 Se at 2.63 Å."]}, "run_times": {"this_property": ["Our DFT code, r²SCAN DFPT permittivity and Born charges with their ground state (8 atoms, 245 k-points, further k-points of its own for the field's response): 9.6 min on 4 vCPUs (Intel Xeon Platinum 8488C).", "Our DFT code, RPA@r²SCAN dielectric matrix at one q-point with its ground state (8 atoms, 4 k-points, 686 empty bands, 150 eV screening cutoff): 19 s on 16 vCPUs (Intel Xeon).", "Our DFT code, DD-RSH-CAM single point (8 atoms, 100 k-points): 2.3 min on 16 vCPUs (Intel Xeon).", "Our DFT code, DD-RSH-CAM's screened stand-in single point with band energies (8 atoms, 100 k-points, bands at 2 k-points): 1.9 min on 16 vCPUs (Intel Xeon).", "Our DFT code, r²SCAN single point (8 atoms, 60 k-points): 10 s on 4 vCPUs (Intel Xeon 6975P-C).", "Our DFT code, HSE06 single point with band energies (8 atoms, 100 k-points, bands at 2 k-points): 41 s on 16 vCPUs (AMD EPYC).", "Our DFT code, r²SCAN single point with band energies (8 atoms, 128 k-points, bands at 4 k-points): 9 s on 4 vCPUs (AMD EPYC).", "Our DFT code, r²SCAN DFPT Γ-point phonons, permittivity and Born charges with their ground state (8 atoms, 245 k-points, further k-points of its own for the field's response): 5.5 min on 4 vCPUs (AMD EPYC 9R45).", "pydefect, finite-size charge corrections, 12 runs: 2 to 3 s each on 4 vCPUs (AMD EPYC), summing to 27 s.", "Its runs, timed or not, include those on the perfect crystal, and the semilocal search for the defect's structures."]}}